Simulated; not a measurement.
{"capacitor": "A film of polar (Pca2₁) HfO₂ (001), 8 cation planes thick, at the polar bulk's lattice, between LaO-ended LaNiO₃(001) electrodes", "model": "It's a periodic stack at 0 K, which starts as one domain with abrupt, coherent interfaces, though the search may move their outermost anions. One slab of the electrode joins the film's top to the next image's bottom, which shorts the capacitor. The cell's area is 26.2 Å², each plane has 2 of the film's cations, and the electrodes are strained onto it. Unless a change is named, the film starts stoichiometric, with each face ending in half of a plane of O, one for each outermost cation. Polarisation is counted from the cubic fluorite's, with every O kept between its two planes of cations.", "method": "Plane-wave PAW DFT in VASP 6.6.1 at 520 eV, with 6 irreducible k-points, Gaussian smearing of 0.15 eV and no spin. For each face the learned potential PET-MAD proposed structures, from a basin-hopping search of the registry and the outermost atoms' places, at one orientation of the electrode. Where it found several low ones, they were ranked by three DFT steps each, in a film of 6 cation planes whose middle was held as in the bulk. The whole stack's atoms and its third cell vector were then relaxed in r²SCAN+rVV10, with PET-MAD proposing the steps. Every other method is a single point on that structure. A barrier is the distance from the Fermi level to the film's band edge, extrapolated to its outermost cations along the straight line of the electrostatic potential at its middle's atoms, whose slope is the field. In a polar (001) fluorite that line is fitted with a tail from each face, which falls to 31% a plane, so its field is the one that the middle would have without the faces' distortions. r²SCAN+rVV10's edges are those of a crystal that repeats the film's middle, on a Γ-centred mesh and without spin–orbit coupling. Each other method's edges are those, moved by its difference from r²SCAN+rVV10 in the bulk. r²SCAN+rVV10, PBEsol, LDA and RPBE, whose gaps are too small, are each self-consistent in the whole stack. The values with HSE06's edges keep r²SCAN+rVV10's potential and Fermi level in the stack. The polarisation is the Berry phase of the crystal that repeats the middle, and the displacement field adds the electrons' response to the film's field, by PBEsol's optical permittivity. A layer's offset is null where it lacks a fifth or more of the bulk's anions. A contact is a pair within 1.2 times the sum of its covalent radii, and isn't a bond where anions lie between two metals.", "known_errors": "These ideal interfaces miss our marks against measured ones, which are rough, oxidised and full of defects. Our 52 barriers with HSE06's edges are a mean of 0.6 eV (28%) off, counting three that we couldn't calculate as wholly wrong, and their changes between electrodes 0.47 eV (94%), with 71% of signs right. In GaN the Fermi level always came out too near the valence band, by up to 1.2 eV. In our own tests, HSE06 in the whole stack differed from its edges alone by a mean of 0.15 eV, and by up to 0.7 (25%). An electrode twice as thick moved two stacks' barriers by up to 0.07 eV (3%), and Quantum ESPRESSO matched VASP's PBEsol barriers to a mean of 0.01 eV (under 1%). The barriers' changes on switching also miss our mark. Eight are a mean of 0.7 eV (130%) from measured ones, which is worse than guessing no change. SrRuO₃'s screening length on BaTiO₃ is 2.1 and 3.4 times two measured ones. An electrode twice as thick moved two stacks' changes by 0.05 eV (14 and 10%). Faces of nearly the same energy can have very different barriers, and the search can miss a lower one. Between HfO₂, Hf₀.₅Zr₀.₅O₂ and ZrO₂ on one electrode, beyond the usual shift between those films, 30% of the barriers differed by over 0.25 eV (14% of their mean), and the worst by 2.5 eV, which can reverse the change on switching. So such a difference may come from the face that was found, and not from the film or electrode.", "numerical_checks": "The relaxation took 4 DFT points, and left a largest force of 0.021 eV/Å. With the faces' tails fitted, r²SCAN+rVV10's voltage across the film, as the top's barrier less the bottom's, is -0.34 V, where a plain line gives -0.30. A single point with spin ended with moments of up to 1.02 µB, on Ni, and an energy 0.320 eV a cell lower. A finer k-mesh moves PBEsol's barriers by up to 0.008 eV (0.2% of its gap), and the voltage across the film from -0.315 to -0.313 V (by 1%). Spin moves r²SCAN+rVV10's barriers by up to 0.060 eV (1.2% of its gap), and the voltage across the film from -0.344 to -0.336 V (by 2%).", "doubts": ["The electrode is strained by up to 6.6%."], "the_film's_bulk": {"lattice": "stress-free", "atoms_in_its_cell": 12, "that_cell's_r²SCAN+rVV10_edges_A": [5.221, 5.012, 5.035], "angles_deg": [90.0, 90.0, 90.0], "gaps_eV": {"r²SCAN+rVV10": 4.95, "PBEsol": 4.36, "LDA": 4.28, "RPBE": 4.54, "TASK": 5.82, "HSE06": 6.12}, "the_polar_phase's_r²SCAN+rVV10_polarisation_across_the_film_uC_per_cm2": 54.8, "its_PBEsol_optical_permittivity": 5.0}, "the_electrodes": {"crystal": "cubic perovskite LaNiO₃", "face": "LaO-ended LaNiO₃(001)", "r²SCAN+rVV10_bulk_a_b_c_A": [3.795, 3.795, 3.795], "principal_strains_to_fit_the_film_percent": [-2.7, -6.6], "atomic_planes": 7, "atoms_in_its_first_plane": {"O": 2, "La": 2}}, "on_switching": {"about": "The downward state is the upward one inverted. Each polarity has its own lowest interfaces, so these include any change in their bonding or registry, which a real electrode may not follow. The effective screening length is ε₀ times the barrier's change over the displacement field's, and is negative where that bonding outweighs the imperfect screening.", "either_electrode": {"electron_barrier_with_the_polarisation_pointing_away_less_towards_it_eV": {"r²SCAN+rVV10": 0.34, "PBEsol": 0.32, "LDA": 0.34, "RPBE": 0.32, "the_methods_agree_in_sign": "yes", "PBEsol_on_a_finer_k-mesh": 0.31, "r²SCAN+rVV10_with_spin": 0.34}, "r²SCAN+rVV10_effective_screening_length_A": 0.029}}, "polarised_upwards": {"outcome": "It stays polar, with 97% of the bulk's polarisation across its middle.", "between_the_outermost_cation_planes_A": 17.65, "barriers_at_the_bottom_and_top_eV": {"HSE06's edges on r²SCAN+rVV10's line-up": {"for_electrons": [3.71, 3.37], "for_holes": [2.38, 2.72]}, "r²SCAN+rVV10": {"for_electrons": [3.29, 2.95], "for_holes": [1.63, 1.98]}, "PBEsol": {"for_electrons": [3.02, 2.71], "for_holes": [1.32, 1.63]}, "LDA": {"for_electrons": [2.97, 2.63], "for_holes": [1.29, 1.63]}, "RPBE": {"for_electrons": [3.12, 2.8], "for_holes": [1.4, 1.72]}, "PBEsol_on_a_finer_k-mesh": {"for_electrons": [3.03, 2.71], "for_holes": [1.31, 1.63]}, "r²SCAN+rVV10_with_spin": {"for_electrons": [3.34, 3.01], "for_holes": [1.58, 1.92]}}, "upward_field_in_the_film_MV_per_cm": {"r²SCAN+rVV10": -1.9, "PBEsol": -1.8, "LDA": -1.9, "RPBE": -1.8}, "r²SCAN+rVV10_in_the_middle": {"upward_polarisation_of_its_structure_at_no_field_uC_per_cm2": 53.0, "upward_displacement_field_uC_per_cm2": 52.1, "strain_across_the_film_percent": 0.1}, "r²SCAN+rVV10_cation_planes_from_the_bottom": {"height_A": [0.0, 2.5, 5.03, 7.55, 10.07, 12.59, 15.11, 17.65], "cations'_offset_above_their_layer's_anions_A": [null, 0.28, 0.28, 0.28, 0.28, 0.28, 0.27, null], "that_offset_in_the_bulk_A": [0.29, 0.29, 0.29, 0.29, 0.29, 0.29, 0.29, 0.29], "states_at_the_Fermi_level_per_eV_and_cation": [0.0048, 0.00036, 2.3e-05, 1.9e-06, 4.5e-07, 5.1e-06, 7.7e-05, 0.0024], "cations'_mean_Bader_charge_e": [2.62, 2.66, 2.66, 2.66, 2.66, 2.66, 2.65, 2.63]}, "r²SCAN+rVV10_interfaces": {"bottom": {"outermost_cations_to_the_electrode's_first_plane_A": 2.75, "that_plane's_buckling_A": 1.03, "outermost_non-metals'_heights_beyond_those_cations_A": {"O": [1.19, 1.2]}, "contacts_from_the_film_to_the_electrode": [{"pair": "Hf–O", "per_nm2": 3.8, "shortest_and_mean_A": [2.09, 2.09]}, {"pair": "O–La", "per_nm2": 15.3, "shortest_and_mean_A": [2.4, 2.44]}, {"pair": "Hf–La", "per_nm2": 30.6, "shortest_and_mean_A": [3.62, 3.87]}], "Bader_charge_of_the_electrode's_nearer_half_e_per_nm2": 2.36, "outermost_non-metals'_mean_Bader_charges_e": {"O": -1.31}, "search": "Of 192 structures relaxed on PET-MAD, no other was distinct and low enough to try in DFT."}, "top": {"outermost_cations_to_the_electrode's_first_plane_A": 1.92, "that_plane's_buckling_A": 1.39, "outermost_non-metals'_heights_beyond_those_cations_A": {"O": [0.85, 0.85]}, "contacts_from_the_film_to_the_electrode": [{"pair": "Hf–O", "per_nm2": 15.3, "shortest_and_mean_A": [2.11, 2.12]}, {"pair": "O–La", "per_nm2": 15.3, "shortest_and_mean_A": [2.47, 2.49]}, {"pair": "Hf–La", "per_nm2": 30.6, "shortest_and_mean_A": [3.6, 3.66]}], "how_its_atoms_are_counted": "Some like atoms of neighbouring planes overlap in height. ", "Bader_charge_of_the_electrode's_nearer_half_e_per_nm2": -1.63, "outermost_non-metals'_mean_Bader_charges_e": {"O": -1.34}, "search": "PET-MAD relaxed 192 structures, and DFT tried 4. In J/m² over the chosen one they had 0.04, 0.04, 0.04, 0.00 in r²SCAN+rVV10, roughly, and -0.06, -0.06, -0.04, 0.00 on PET-MAD."}}, "r²SCAN+rVV10_structure": {"formula": "O52Hf16La8Ni6", "cell_A": [[0.0, 5.012, 0.0], [-5.221, 0.0, 0.0], [0.466, -2.5, 35.368]], "atoms_x_y_z_A": "O -0.32 4.86 -7.15; La -0.31 2.46 -7.02; La -2.91 0.01 -7.00; O -2.90 2.64 -6.97; O -1.71 1.00 -5.22; O -4.37 1.45 -5.19; Ni -0.20 4.98 -5.01; Ni -2.82 2.45 -4.97; O -1.29 3.53 -4.75; O -3.89 3.99 -4.71; O -2.78 2.17 -3.11; La -0.04 2.54 -2.95; La -2.60 4.83 -2.85; O -0.25 0.49 -2.08; O -3.96 3.65 -1.20; O -1.41 3.42 -1.19; Hf -0.12 4.79 -0.12; Hf -2.73 2.65 0.12; O -1.92 0.81 0.53; O -4.50 1.53 0.66; O -3.83 3.95 1.30; O -1.20 3.53 1.31; Hf -2.40 4.92 2.50; Hf -5.00 2.56 2.50; O -3.23 1.62 3.17; O -0.65 0.87 3.20; O -3.94 3.95 3.78; O -1.34 3.55 3.78; Hf -2.73 2.59 5.03; Hf -0.13 4.90 5.03; O -4.49 1.61 5.71; O -1.88 0.88 5.72; O -3.80 3.95 6.30; O -1.19 3.54 6.30; Hf -2.39 4.91 7.55; Hf -5.01 2.58 7.55; O -3.25 1.60 8.24; O -0.64 0.87 8.24; O -3.95 3.95 8.81; O -1.34 3.54 8.81; Hf -2.74 2.58 10.07; Hf -0.13 4.91 10.07; O -1.88 0.88 10.76; O -4.49 1.60 10.77; O -3.80 3.95 11.33; O -1.18 3.54 11.33; Hf -2.40 4.91 12.59; Hf -5.01 2.58 12.59; O -3.26 1.60 13.29; O -0.65 0.88 13.29; O -3.95 3.95 13.85; O -1.34 3.54 13.85; Hf -2.74 2.58 15.11; Hf -0.13 4.91 15.11; O -4.48 1.59 15.83; O -1.87 0.89 15.83; O -3.82 3.96 16.37; O -1.21 3.53 16.37; Hf -2.35 4.89 17.65; Hf -4.96 2.61 17.65; O -3.62 1.26 18.50; O -1.01 1.23 18.50; O -3.68 3.74 18.88; O -1.07 3.76 18.88; La -4.95 0.06 20.27; La -2.34 2.42 20.27; O -1.02 3.93 21.86; O -3.63 3.56 21.86; Ni -5.11 2.51 22.16; Ni -2.50 4.98 22.19; O -1.38 1.43 22.37; O -3.99 1.05 22.39; La -0.04 0.05 24.30; La -2.65 2.44 24.30; O -5.14 2.67 24.37; O -2.54 4.85 24.37; O -1.46 1.50 26.15; O -4.06 0.99 26.15; Ni -5.12 2.50 26.32; Ni -2.51 5.00 26.32; O -0.96 4.01 26.47; O -3.55 3.50 26.48"}}, "notes_on_the_results": {"doubts": ["In this stack, the bottom electrode's plane 1, counted from the film, rearranged, with atoms 0.5 Å (rms) from its crystal's sites.", "In this stack, the top electrode's plane 1, counted from the film, rearranged, with atoms 1.2 Å (rms) from its crystal's sites."]}, "run_times": ["r²SCAN+rVV10 relaxation of the film's bulk crystal in VASP (12 atoms): 678 s on 32 vCPUs (AMD EPYC).", "r²SCAN+rVV10, PBEsol, LDA, RPBE, TASK band edges of the film's bulk crystal in VASP (12 atoms): 100 s on 32 vCPUs (AMD EPYC).", "HSE06 band edges of the film's bulk crystal in VASP (12 atoms): 1,671 s on 32 vCPUs (AMD EPYC).", "r²SCAN+rVV10 Berry phases and PBEsol optical permittivity of the film's bulk crystal in VASP (12 atoms): 1,045 s on 32 vCPUs (AMD EPYC).", "r²SCAN+rVV10 relaxation of an electrode's bulk crystal in VASP (5 atoms): 540 s on 16 vCPUs (AMD EPYC).", "search for an interface's structure with the learned potential PET-MAD, 2 runs (58 atoms): 347 to 431 s each on 32 vCPUs (AMD EPYC).", "first relaxation of a capacitor with the learned potential PET-MAD, 5 runs (70 to 82 atoms): 14 to 22 s each on 8 vCPUs (AMD EPYC, Intel Xeon).", "r²SCAN+rVV10 relaxation of a capacitor in VASP, with steps from PET-MAD, 5 runs (70 to 82 atoms): 1,681 to 3,476 s each on 32 vCPUs (AMD EPYC, Intel Xeon).", "r²SCAN+rVV10 single point of a capacitor in VASP, with Bader charges by critic2 (82 atoms): 1,583 s on 32 vCPUs (AMD EPYC).", "PBEsol, LDA, RPBE single points of a capacitor in VASP (82 atoms): 875 s on 32 vCPUs (Intel Xeon).", "PBEsol single point of a capacitor in VASP (82 atoms): 832 s on 32 vCPUs (AMD EPYC).", "r²SCAN+rVV10 single point of a capacitor with spin in VASP (82 atoms): 2,310 s on 32 vCPUs (AMD EPYC).", "single points of a capacitor in VASP, with no result: 778 s on 32 vCPUs (AMD EPYC).", "r²SCAN+rVV10 band edges and Berry phase of a crystal that repeats the film's middle in VASP (12 atoms): 109 s on 32 vCPUs (AMD EPYC)."]}